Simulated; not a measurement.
{"series": "Wet etching by HF, with 2 further water molecules: Si(GeH₃)–GeH₃, with H or OH on the centre", "what_changes": "the number of OH groups on the centre", "about": "These values are gathered from the members' own records, and the series may have further members that aren't given here. A pair of members is compared in the methods that have both. The methods disagree on it if two put it in opposite orders, each by more than any stated margin, and it's otherwise too close to tell if one is within that margin. Signs are counted likewise. A percentage is null where the mean size is within the margin. Agreement between methods doesn't show that they're right.", "quantities": [{"quantity": "the free-energy barrier at 25 °C, in kJ/mol, as the largest rise from the separate reactants, their complex or an intermediate", "methods_and_checks": ["Each cluster is a free molecule, whose name gives the bond that breaks after a dash, or as atoms 1 and 2 of its SMILES, and one step's rate isn't a film's etch rate. The functionals' values are def2-TZVPD single points by PySCF 2.15.1, in SMD water unless another continuum is named, on B3LYP-D4's structures, which a learned potential proposed, and with B3LYP-D4's vibrations. Any CCSD(T) is Psi4 1.11's DLPNO, with MP2's correction to the basis limit and ωB97M-V's solvation. The separate reactants are the cluster alone, and the etchant with its waters, each at 1 mol/L but for water, which is pure. Every method's barrier is along the path whose top is the lowest found by ωB97M-V, though it may start from a minimum beside that path, and every method's highest free energy is on that same path, which needn't be the lowest by the other methods. These calculations missed their check against measurements. ωB97M-V's barriers are 13 kJ/mol (17%) off on average for molecules in water, and order 49 of 53 clearly different pairs rightly, but its differences are about as far off as the measured ones are large. Against films' etch rates it's 27 kJ/mol (30%) off for Si, Ge and their compounds, and 44 (54%) too low for metals' oxides. It orders only 24 of 35 clear pairs of films rightly, and wrongly makes nitride faster than silica in dilute HF, and Ge slower than Si in H₂O₂."], "members": [{"member": "SiH₂(GeH₃)–GeH₃", "note": "Associative.", "ωB97M-V": 105.4, "PBE0-D3(BJ)": 107.5, "r²SCAN-D4": 100.3, "LC-ωPBE-D3(BJ)": 118.9, "ωB97M-V in C-PCM": 128.9}, {"member": "Si(GeH₃)(OH)₂–GeH₃", "note": "Associative.", "ωB97M-V": 63.9, "PBE0-D3(BJ)": 68.0, "r²SCAN-D4": 56.7, "LC-ωPBE-D3(BJ)": 86.8, "ωB97M-V in C-PCM": 75.4}], "agreement": {"margin": 4.0, "all methods": {"on_each_member's_sign": {"agree": 2, "disagree": 0}, "on_each_pair's_order": {"agree": 1, "disagree": 0}}, "PBE0-D3(BJ) against ωB97M-V": {"on_each_member's_sign": {"agree": 2, "disagree": 0}, "on_each_pair's_order": {"agree": 1, "disagree": 0}, "mean_difference": 3.1, "mean_absolute_difference_as_percent_of_the_mean_size": 3.7, "mean_absolute_difference_in_changes_between_members_as_percent_of_their_mean_size": 4.8}, "r²SCAN-D4 against ωB97M-V": {"on_each_member's_sign": {"agree": 2, "disagree": 0}, "on_each_pair's_order": {"agree": 1, "disagree": 0}, "mean_difference": -6.15, "mean_absolute_difference_as_percent_of_the_mean_size": 7.3, "mean_absolute_difference_in_changes_between_members_as_percent_of_their_mean_size": 5.1}, "LC-ωPBE-D3(BJ) against ωB97M-V": {"on_each_member's_sign": {"agree": 2, "disagree": 0}, "on_each_pair's_order": {"agree": 1, "disagree": 0}, "mean_difference": 18.2, "mean_absolute_difference_as_percent_of_the_mean_size": 21.5, "mean_absolute_difference_in_changes_between_members_as_percent_of_their_mean_size": 22.7}, "ωB97M-V in C-PCM against ωB97M-V": {"on_each_member's_sign": {"agree": 2, "disagree": 0}, "on_each_pair's_order": {"agree": 1, "disagree": 0}, "mean_difference": 17.5, "mean_absolute_difference_as_percent_of_the_mean_size": 20.7, "mean_absolute_difference_in_changes_between_members_as_percent_of_their_mean_size": 28.9}}}, {"quantity": "the path's highest free energy above the separate reactants at 25 °C, in kJ/mol", "methods_and_checks": ["Each cluster is a free molecule, whose name gives the bond that breaks after a dash, or as atoms 1 and 2 of its SMILES, and one step's rate isn't a film's etch rate. The functionals' values are def2-TZVPD single points by PySCF 2.15.1, in SMD water unless another continuum is named, on B3LYP-D4's structures, which a learned potential proposed, and with B3LYP-D4's vibrations. Any CCSD(T) is Psi4 1.11's DLPNO, with MP2's correction to the basis limit and ωB97M-V's solvation. The separate reactants are the cluster alone, and the etchant with its waters, each at 1 mol/L but for water, which is pure. Every method's barrier is along the path whose top is the lowest found by ωB97M-V, though it may start from a minimum beside that path, and every method's highest free energy is on that same path, which needn't be the lowest by the other methods. These calculations missed their check against measurements. ωB97M-V's barriers are 13 kJ/mol (17%) off on average for molecules in water, and order 49 of 53 clearly different pairs rightly, but its differences are about as far off as the measured ones are large. Against films' etch rates it's 27 kJ/mol (30%) off for Si, Ge and their compounds, and 44 (54%) too low for metals' oxides. It orders only 24 of 35 clear pairs of films rightly, and wrongly makes nitride faster than silica in dilute HF, and Ge slower than Si in H₂O₂."], "members": [{"member": "SiH₂(GeH₃)–GeH₃", "ωB97M-V": 105.4, "PBE0-D3(BJ)": 107.5, "r²SCAN-D4": 100.3, "LC-ωPBE-D3(BJ)": 118.9, "ωB97M-V in C-PCM": 128.9}, {"member": "Si(GeH₃)(OH)₂–GeH₃", "ωB97M-V": 63.9, "PBE0-D3(BJ)": 68.0, "r²SCAN-D4": 56.7, "LC-ωPBE-D3(BJ)": 86.8, "ωB97M-V in C-PCM": 75.4}], "agreement": {"margin": 4.0, "all methods": {"on_each_member's_sign": {"agree": 2, "disagree": 0}, "on_each_pair's_order": {"agree": 1, "disagree": 0}}, "PBE0-D3(BJ) against ωB97M-V": {"on_each_member's_sign": {"agree": 2, "disagree": 0}, "on_each_pair's_order": {"agree": 1, "disagree": 0}, "mean_difference": 3.1, "mean_absolute_difference_as_percent_of_the_mean_size": 3.7, "mean_absolute_difference_in_changes_between_members_as_percent_of_their_mean_size": 4.8}, "r²SCAN-D4 against ωB97M-V": {"on_each_member's_sign": {"agree": 2, "disagree": 0}, "on_each_pair's_order": {"agree": 1, "disagree": 0}, "mean_difference": -6.15, "mean_absolute_difference_as_percent_of_the_mean_size": 7.3, "mean_absolute_difference_in_changes_between_members_as_percent_of_their_mean_size": 5.1}, "LC-ωPBE-D3(BJ) against ωB97M-V": {"on_each_member's_sign": {"agree": 2, "disagree": 0}, "on_each_pair's_order": {"agree": 1, "disagree": 0}, "mean_difference": 18.2, "mean_absolute_difference_as_percent_of_the_mean_size": 21.5, "mean_absolute_difference_in_changes_between_members_as_percent_of_their_mean_size": 22.7}, "ωB97M-V in C-PCM against ωB97M-V": {"on_each_member's_sign": {"agree": 2, "disagree": 0}, "on_each_pair's_order": {"agree": 1, "disagree": 0}, "mean_difference": 17.5, "mean_absolute_difference_as_percent_of_the_mean_size": 20.7, "mean_absolute_difference_in_changes_between_members_as_percent_of_their_mean_size": 28.9}}}, {"quantity": "the free energy of the whole reaction with the neutral reagent, between separate molecules with no explicit water at 25 °C, in kJ/mol", "methods_and_checks": ["Each cluster is a free molecule, whose name gives the bond that breaks after a dash, or as atoms 1 and 2 of its SMILES, and one step's rate isn't a film's etch rate. The functionals' values are def2-TZVPD single points by PySCF 2.15.1, in SMD water unless another continuum is named, on B3LYP-D4's structures, which a learned potential proposed, and with B3LYP-D4's vibrations. Any CCSD(T) is Psi4 1.11's DLPNO, with MP2's correction to the basis limit and ωB97M-V's solvation. The separate reactants are the cluster alone, and the etchant with its waters, each at 1 mol/L but for water, which is pure.", "Against eight measured equilibria, ωB97M-V's net reactions are 28 kJ/mol (109%) too favourable for the four in which HF replaces a borate's OH, and 6 (47%) off on average for the rest.", "Against the NBS tables (Wagman et al., J. Phys. Chem. Ref. Data 11, Suppl. 2, 1982), ωB97M-V in SMD hydrates a lone HF 14 kJ/mol (43%) too weakly, and a water 4 kJ/mol (16%) too strongly, which by itself makes the side with HF too high."], "members": [{"member": "SiH₂(GeH₃)–GeH₃", "ωB97M-V": -91.7, "PBE0-D3(BJ)": -72.5, "r²SCAN-D4": -87.4, "LC-ωPBE-D3(BJ)": -81.4, "CCSD(T)": -86.2, "ωB97M-V in C-PCM": -91.9}, {"member": "Si(GeH₃)(OH)₂–GeH₃", "ωB97M-V": -146.1, "PBE0-D3(BJ)": -128.3, "r²SCAN-D4": -145.7, "LC-ωPBE-D3(BJ)": -135.7, "CCSD(T)": -141.7, "ωB97M-V in C-PCM": -146.4}], "agreement": {"margin": 4.0, "all methods": {"on_each_member's_sign": {"agree": 2, "disagree": 0}, "on_each_pair's_order": {"agree": 1, "disagree": 0}}, "PBE0-D3(BJ) against ωB97M-V": {"on_each_member's_sign": {"agree": 2, "disagree": 0}, "on_each_pair's_order": {"agree": 1, "disagree": 0}, "mean_difference": 18.5, "mean_absolute_difference_as_percent_of_the_mean_size": 15.6, "mean_absolute_difference_in_changes_between_members_as_percent_of_their_mean_size": 2.6}, "r²SCAN-D4 against ωB97M-V": {"on_each_member's_sign": {"agree": 2, "disagree": 0}, "on_each_pair's_order": {"agree": 1, "disagree": 0}, "mean_difference": 2.35, "mean_absolute_difference_as_percent_of_the_mean_size": 2.0, "mean_absolute_difference_in_changes_between_members_as_percent_of_their_mean_size": 7.2}, "LC-ωPBE-D3(BJ) against ωB97M-V": {"on_each_member's_sign": {"agree": 2, "disagree": 0}, "on_each_pair's_order": {"agree": 1, "disagree": 0}, "mean_difference": 10.4, "mean_absolute_difference_as_percent_of_the_mean_size": 8.7, "mean_absolute_difference_in_changes_between_members_as_percent_of_their_mean_size": 0.2}, "CCSD(T) against ωB97M-V": {"on_each_member's_sign": {"agree": 2, "disagree": 0}, "on_each_pair's_order": {"agree": 1, "disagree": 0}, "mean_difference": 4.95, "mean_absolute_difference_as_percent_of_the_mean_size": 4.2, "mean_absolute_difference_in_changes_between_members_as_percent_of_their_mean_size": 2.0}, "ωB97M-V in C-PCM against ωB97M-V": {"on_each_member's_sign": {"agree": 2, "disagree": 0}, "on_each_pair's_order": {"agree": 1, "disagree": 0}, "mean_difference": -0.25, "mean_absolute_difference_as_percent_of_the_mean_size": 0.2, "mean_absolute_difference_in_changes_between_members_as_percent_of_their_mean_size": 0.2}}}]}